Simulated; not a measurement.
{"material": "AuTl2", "space_group": "I4/mcm (140)", "method": "Plane-wave PAW DFT in our DFT code, on a perfect, fully ordered crystal, which may really be disordered, or stable only at another pressure or temperature. The main method, r²SCAN, relaxed it at 0 K within its space group, and searched its primitive cell for a lower electronic or magnetic state. Its Fermi surface is in r²SCAN, PBEsol, LAK (the meta-GGA of Lebeda, Aschebrock and Kümmel), HSE06 and r²SCAN with spin–orbit coupling, all from that structure and any moments, with no further search. Spin–orbit coupling is left out unless it's named. The interpolated bands were cut into sheets at a row of energies, for a thermal mean at 295 K, and Chambers's formula was summed over the electrons' semiclassical orbits on them, without magnetic breakdown. Except in any section on phonons, the scattering isn't calculated. Every state is assumed to have either the same mean free path λ or the same relaxation time, whose size then cancels from the weak-field Hall coefficient. In r²SCAN, PBEsol, LAK, HSE06 and r²SCAN with spin–orbit coupling the sheets are the program's coarser ones, since the run with the usual ones failed. The Hall tensors for assumed scattering in r²SCAN, PBEsol, LAK, HSE06 and r²SCAN with spin–orbit coupling, at 295 K, and any bands' parts of them, come instead from further runs, in which our own code summed the weak-field limit of Chambers's formula over the sheets' triangles, with no orbits. Those sheets were cut at the usual accuracy, though in PBEsol, LAK and HSE06 without the program's optional refinement.", "definitions": "The Hall tensor R is that of E = (R B) × J, and is negative for electrons. Its mean is a third of its trace. The Hall density is 1/|eR|, from that mean, and counts the carriers only for a single round pocket. ρλ is the resistivity times an equal path, and its mean is that of the mean conductivity. The Hall mobility is the size of the mean R over the mean resistivity, so in an anisotropic metal it mixes directions. It's left out where the anisotropy is extreme, or puts it above the mobility for every choice of axes. The ballistic conductance is per area of the named plane. x lies along a, y in the plane of a and b, and z at right angles to both.", "tests": "Our tests, as shares of a Hall tensor's largest component (or of 0.5e-10 m³/C, if that is more), for assumed scattering: in the main method, finer meshes and sheets moved about 4,000 metals' tensors at 0 K by a median 0.3%, about one in 100 by over 10%, and the worst by 56%. Our own sum over the triangles stands in for the orbits where the usual sheets failed, where ρλ differs over tenfold between directions, or where the tensors at 0 and 295 K lie very far apart. In PBEsol, VASP with BoltzTraP2 repeated 131 cells of up to 8 atoms within a median 2.5% for equal paths and 5% for equal times, though a tenth were over about 20% off, and the worst 73%. The finer settings moved the mean transverse magnetoresistance at 100 T nm by a median 0.3% of itself and up to 20%, where it's over 0.001%. HSE06's k-mesh is twice as coarse as the others', and neither it nor the phonons' meshes were tested.", "lab_check": "Our Hall coefficients missed their lab check, which was fixed beforehand for equal paths. In 15 nonmagnetic compounds at room temperature, two of them silicides and none an aluminide, the main method's differed from the measured ones by a median 59%, with one sign wrong, and 5 of 14 elements' signs were wrong too. For equal times the compounds' differed by 57%, with no sign wrong. With the phonons' own scattering they differed by 39%, with no sign wrong, in the 14 that gave a value. Most of the measurements are of films or were read off figures, and three doubtful ones were left out. Other studies of three of our worst misses, which we looked for only afterwards, differ from those used by up to tenfold and lie nearer to ours, so these figures may overstate our errors up to twofold.", "series": ["Crystals in I4/mcm with 4 Tl and 2 X in the primitive cell: Hall coefficients", "Crystals in I4/mcm with 2 Au and 4 X in the primitive cell: Hall coefficients"], "doubts": ["Some of these results are doubtful; see the notes after them."], "with_the_phonons'_scattering": "Its phonons weren't calculated, so its stability is unchecked too.", "Hall_coefficient_at_295_K_for_assumed_scattering_1e-10_m3_C": {"r²SCAN": {"equal_mean_free_paths": {"field along a": -3.46, "field along c": -0.903, "mean": -2.6}, "equal_relaxation_times": {"field along a": -4.18, "field along c": -0.335, "mean": -2.9}}, "PBEsol": {"equal_mean_free_paths": {"field along a": -3.25, "field along c": -1.14, "mean": -2.54}, "equal_relaxation_times": {"field along a": -4.05, "field along c": -0.474, "mean": -2.86}}, "LAK": {"equal_mean_free_paths": {"field along a": -3.14, "field along c": -0.879, "mean": -2.38}, "equal_relaxation_times": {"field along a": -4.25, "field along c": -0.829, "mean": -3.11}}, "HSE06": {"equal_mean_free_paths": {"field along a": -2.62, "field along c": -1.23, "mean": -2.15}, "equal_relaxation_times": {"field along a": -4.19, "field along c": -0.787, "mean": -3.06}}, "r²SCAN with spin–orbit coupling": {"equal_mean_free_paths": {"field along a": -2.54, "field along c": -0.034, "mean": -1.7}, "equal_relaxation_times": {"field along a": -2.45, "field along c": 0.506, "mean": -1.47}}}, "its_mean_for_equal_paths": {"sign": "All 5 methods with a value have it negative, though they share that assumption.", "range_across_methods_1e-10_m3_C": 0.9, "as_percent_of_their_mean_size": 40.0}, "from_that_mean": {"r²SCAN": {"sign": "as of electrons", "Hall_density_1e22_per_cm3": 2.4, "Hall_density_per_atom": 0.613, "Hall_mobility_for_each_nm_of_path_cm2_V_s": 1.52}, "PBEsol": {"sign": "as of electrons", "Hall_density_1e22_per_cm3": 2.46, "Hall_density_per_atom": 0.628, "Hall_mobility_for_each_nm_of_path_cm2_V_s": 1.51}, "LAK": {"sign": "as of electrons", "Hall_density_1e22_per_cm3": 2.62, "Hall_density_per_atom": 0.67, "Hall_mobility_for_each_nm_of_path_cm2_V_s": 1.33}, "HSE06": {"sign": "as of electrons", "Hall_density_1e22_per_cm3": 2.9, "Hall_density_per_atom": 0.742, "Hall_mobility_for_each_nm_of_path_cm2_V_s": 1.35}, "r²SCAN with spin–orbit coupling": {"sign": "as of electrons", "Hall_density_1e22_per_cm3": 3.66, "Hall_density_per_atom": 0.938, "Hall_mobility_for_each_nm_of_path_cm2_V_s": 0.97}}, "by_band_in_r²SCAN_for_equal_paths": {"about": "The bands near the Fermi level, upwards in energy, but for those with next to no part. Two that a screw axis sticks together on a face of the zone count as one.", "bands": [{"percent_of_the_conductivity": 51.8, "part_of_the_mean_Hall_coefficient_1e-10_m3_C": 6.08}, {"percent_of_the_conductivity": 39.5, "part_of_the_mean_Hall_coefficient_1e-10_m3_C": -6.86}, {"percent_of_the_conductivity": 8.7, "part_of_the_mean_Hall_coefficient_1e-10_m3_C": -1.82}]}, "magnetoresistance": {"about": "The rise of the resistivity in a field, in % and to no finer than 0.001, for equal paths. It depends only on the field times the path. A mean is over fields and currents along x, y and z. These values have no lab check.", "transverse_mean": {"r²SCAN": {"100 T nm": 3.2, "1000 T nm": 79.0}, "PBEsol": {"100 T nm": 3.2, "1000 T nm": 78.0}, "LAK": {"100 T nm": 3.4, "1000 T nm": 80.0}, "HSE06": {"100 T nm": 3.4, "1000 T nm": 80.0}, "r²SCAN with spin–orbit coupling": {"100 T nm": 2.5, "1000 T nm": 73.0}}, "longitudinal_mean": {"r²SCAN": {"100 T nm": 1.5, "1000 T nm": 21.0}, "PBEsol": {"100 T nm": 1.4, "1000 T nm": 22.0}, "LAK": {"100 T nm": 1.5, "1000 T nm": 20.0}, "HSE06": {"100 T nm": 1.6, "1000 T nm": 25.0}, "r²SCAN with spin–orbit coupling": {"100 T nm": 1.1, "1000 T nm": 22.0}}, "in_r²SCAN_at_100_T_nm": {"field along x": {"current along x": 1.3, "current along y": 3.0, "current along z": 3.8}, "field along y": {"current along x": 3.0, "current along y": 1.3, "current along z": 3.8}, "field along z": {"current along x": 2.8, "current along y": 2.8, "current along z": 1.7}}}, "Fermi_surface": {"r²SCAN": {"rho_lambda_1e-16_ohm_m2": {"along a": 15.8, "along c": 20.8, "mean": 17.2}, "mean_speed_1e5_m_s": 9.6, "ballistic_conductance_1e15_S_m2": {"(001)": 0.403, "(100)": 0.456, "(110)": 0.459, "(101)": 0.414, "(111)": 0.427}}, "PBEsol": {"rho_lambda_1e-16_ohm_m2": {"along a": 15.4, "along c": 20.6, "mean": 16.8}, "mean_speed_1e5_m_s": 9.37, "ballistic_conductance_1e15_S_m2": {"(001)": 0.408, "(100)": 0.465, "(110)": 0.469, "(101)": 0.421, "(111)": 0.434}}, "LAK": {"rho_lambda_1e-16_ohm_m2": {"along a": 16.7, "along c": 20.9, "mean": 17.9}, "mean_speed_1e5_m_s": 9.35, "ballistic_conductance_1e15_S_m2": {"(001)": 0.393, "(100)": 0.434, "(110)": 0.435, "(101)": 0.4, "(111)": 0.411}}, "HSE06": {"rho_lambda_1e-16_ohm_m2": {"along a": 14.7, "along c": 19.5, "mean": 16.0}, "mean_speed_1e5_m_s": 10.8, "ballistic_conductance_1e15_S_m2": {"(001)": 0.43, "(100)": 0.493, "(110)": 0.492, "(101)": 0.445, "(111)": 0.458}}, "r²SCAN with spin–orbit coupling": {"rho_lambda_1e-16_ohm_m2": {"along a": 15.9, "along c": 22.2, "mean": 17.6}, "mean_speed_1e5_m_s": 8.71, "ballistic_conductance_1e15_S_m2": {"(001)": 0.384, "(100)": 0.449, "(110)": 0.454, "(101)": 0.401, "(111)": 0.417}}}, "at_0_K": {"Hall_coefficient_1e-10_m3_C": {"r²SCAN": {"equal_mean_free_paths": {"field along a": -4.43, "field along c": -1.01, "mean": -3.29}, "equal_relaxation_times": {"field along a": -4.5, "field along c": -0.285, "mean": -3.09}}}, "largest_change_of_a_component_with_finer_meshes_and_sheets_in_r²SCAN": {"equal_mean_free_paths": {"1e-10_m3_C": 0.004, "percent_of_the_largest_component": 0.1}, "equal_relaxation_times": {"1e-10_m3_C": 0.006, "percent_of_the_largest_component": 0.1}}}, "copper_calculated_likewise": {"Hall_coefficient_at_295_K_1e-10_m3_C": {"with_the_phonons'_scattering": {"r²SCAN": -0.399, "PBEsol": -0.389, "RPBE": -0.477}, "equal_mean_free_paths": {"r²SCAN": -0.357, "PBEsol": -0.358, "LAK": -0.35, "HSE06": -0.375}, "equal_relaxation_times": {"r²SCAN": -0.452, "PBEsol": -0.453, "LAK": -0.444, "HSE06": -0.472}}, "transverse_magnetoresistance_at_100_T_nm_percent": {"r²SCAN": 0.027, "PBEsol": 0.027, "LAK": 0.027, "HSE06": 0.028}}, "structure_in_r²SCAN": {"conventional_cell": {"lengths_A": [7.3573, 7.3573, 5.6733], "angles_deg": [90.0, 90.0, 90.0]}, "primitive_vectors_A": [[-3.6786, 3.6786, 2.8366], [3.6786, -3.6786, 2.8366], [3.6786, 3.6786, -2.8366]], "fractional_sites": [["Au", 0.25, 0.25, 0.0], ["Au", 0.75, 0.75, 0.0], ["Tl", 0.6544, 0.1544, 0.8089], ["Tl", 0.3456, 0.8456, 0.1911], ["Tl", 0.1544, 0.3456, 0.5], ["Tl", 0.8456, 0.6544, 0.5]]}, "notes_on_the_results": {"doubts": ["In r²SCAN its bands' parts of the mean Hall coefficient for equal paths nearly cancel, so unequal scattering could change even its sign."]}, "run_times": ["r²SCAN relaxation of the crystal, with a search for lower electronic states, in our DFT code (6 atoms): 738 s on 32 vCPUs (Intel Xeon).", "r²SCAN Fermi sheets at 295 K, with their orbits in a magnetic field, in our DFT code, in which at least one calculation stopped for want of memory: 310 s on 16 vCPUs (Intel Xeon).", "r²SCAN Fermi sheets at 295 K, with their orbits in a magnetic field, in our DFT code (6 atoms): 134 s on 16 vCPUs (Intel Xeon).", "r²SCAN Fermi sheets at 0 K, with their orbits in a magnetic field, in our DFT code, 2 runs (6 atoms): 44 to 62 s each on 16 vCPUs (AMD EPYC, Intel Xeon).", "PBEsol Fermi sheets at 295 K, with their orbits in a magnetic field, in our DFT code, in which at least one calculation stopped for want of memory: 187 s on 16 vCPUs (Intel Xeon).", "PBEsol Fermi sheets at 295 K, with their orbits in a magnetic field, in our DFT code (6 atoms): 41 s on 16 vCPUs (Intel Xeon).", "LAK Fermi sheets at 295 K, with their orbits in a magnetic field, in our DFT code, in which at least one calculation stopped for want of memory: 57 s on 16 vCPUs (AMD EPYC).", "LAK Fermi sheets at 295 K, with their orbits in a magnetic field, in our DFT code (6 atoms): 69 s on 16 vCPUs (Intel Xeon).", "HSE06 Fermi sheets at 295 K, with their orbits in a magnetic field, in our DFT code, in which at least one calculation stopped for want of memory: 154 s on 16 vCPUs (AMD EPYC 9755).", "HSE06 Fermi sheets at 295 K, with their orbits in a magnetic field, in our DFT code (6 atoms): 48 s on 16 vCPUs (Intel Xeon).", "r²SCAN with spin–orbit coupling Fermi sheets at 295 K, with their orbits in a magnetic field, in our DFT code, in which at least one calculation stopped for want of memory: 265 s on 16 vCPUs (Intel Xeon).", "r²SCAN with spin–orbit coupling Fermi sheets at 295 K, with their orbits in a magnetic field, in our DFT code (6 atoms): 83 s on 16 vCPUs (Intel Xeon).", "r²SCAN Fermi sheets at 295 K, for the sum over their triangles, in our DFT code (6 atoms): 239 s on 16 vCPUs (AMD EPYC).", "PBEsol Fermi sheets at 295 K, for the sum over their triangles, in our DFT code (6 atoms): 42 s on 16 vCPUs (AMD EPYC).", "LAK Fermi sheets at 295 K, for the sum over their triangles, in our DFT code (6 atoms): 46 s on 16 vCPUs (AMD EPYC).", "HSE06 Fermi sheets at 295 K, for the sum over their triangles, in our DFT code (6 atoms): 66 s on 16 vCPUs (Intel Xeon).", "r²SCAN with spin–orbit coupling Fermi sheets at 295 K, for the sum over their triangles, in our DFT code, 2 runs (6 atoms): 170 to 584 s each on 16 vCPUs (AMD EPYC, Intel Xeon)."]}